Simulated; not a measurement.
{"series": "Guests in place of Ti at the metastable form of the coincidence interface of C54 TiSi2(001) with N-terminated wurtzite AlN(000-1)", "what_changes": "the guest", "about": "These values are gathered from the members' own records, and the series may have further members that aren't given here. A pair of members is compared in the methods that have both. The methods disagree on it if two put it in opposite orders, each by more than any stated margin, and it's otherwise too close to tell if one is within that margin. Signs are counted likewise. A percentage is null where the mean size is within the margin. Agreement between methods doesn't show that they're right.", "quantities": [{"quantity": "segregation energy, in eV: the guest's lowest form at the interface less its lowest in the bulk, so negative where it's bound", "methods_and_checks": ["r²SCAN relaxations, from a learned potential's search, with the other methods as single points on those structures, scaled to their own lattices. They're at 0 K, with one guest in a small periodic cell. A guest is kept to its named sort of site, in the bulk too, though it may prefer another. In our tests on 6 cases at interfaces, twice the area moved the lowest segregation energy by 0.04 eV on average (8% of the mean size, and at most 0.11 eV), and the change in the work of separation by 0.07 eV on average (8% of the mean size, and at most 0.18 eV). Harder searches on other potentials found a form over 0.05 eV lower, in the bulk or at the interface, in none of 20 random cases, and on the faces in 4 of 20. None of those tests had a compound wire or SiO2. Too few measurements could be compared to pass or fail our segregation energies at interfaces. Against the only one, a loosely measured enthalpy at Al's interface with Al₂O₃, r²SCAN bound the guest too weakly, by 57% of the measured size."], "members": [{"member": "Si in place of Ti", "note": "The clean interface is only metastable. ", "r²SCAN": -3.41, "PBEsol": -3.25, "RPBE": -3.16}, {"member": "S in place of Ti", "note": "The clean interface is only metastable. ", "r²SCAN": -3.45, "PBEsol": -3.34, "RPBE": -3.19}, {"member": "Cl in place of Ti", "note": "The clean interface is only metastable. ", "r²SCAN": -4.25, "PBEsol": -4.1, "RPBE": -4.09}], "agreement": {"margin": 0.05, "all methods": {"on_each_member's_sign": {"agree": 3, "disagree": 0}, "on_each_pair's_order": {"agree": 2, "disagree": 0, "too_close_to_tell": 1}}, "PBEsol against r²SCAN": {"on_each_member's_sign": {"agree": 3, "disagree": 0}, "on_each_pair's_order": {"agree": 2, "disagree": 0, "too_close_to_tell": 1}, "mean_difference": 0.14, "mean_absolute_difference_as_percent_of_the_mean_size": 3.8, "mean_absolute_difference_in_changes_between_members_as_percent_of_their_mean_size": 6.0}, "RPBE against r²SCAN": {"on_each_member's_sign": {"agree": 3, "disagree": 0}, "on_each_pair's_order": {"agree": 2, "disagree": 0, "too_close_to_tell": 1}, "mean_difference": 0.223, "mean_absolute_difference_as_percent_of_the_mean_size": 6.0, "mean_absolute_difference_in_changes_between_members_as_percent_of_their_mean_size": 11.9}}}, {"quantity": "change in the ideal work of separation, in eV for each guest, when the interface is parted into two free faces, with the guest on the face of the wire", "methods_and_checks": ["r²SCAN relaxations, from a learned potential's search, with the other methods as single points on those structures, scaled to their own lattices. They're at 0 K, with one guest in a small periodic cell. A guest is kept to its named sort of site, in the bulk too, though it may prefer another. In our tests on 6 cases at interfaces, twice the area moved the lowest segregation energy by 0.04 eV on average (8% of the mean size, and at most 0.11 eV), and the change in the work of separation by 0.07 eV on average (8% of the mean size, and at most 0.18 eV). Harder searches on other potentials found a form over 0.05 eV lower, in the bulk or at the interface, in none of 20 random cases, and on the faces in 4 of 20. None of those tests had a compound wire or SiO2. This sort missed its lab check, of the sign of a guest's effect on adhesion. With the guest in the lowest form that counted on either face, r²SCAN (in some cases r²SCAN+rVV10) had the right sign in 12 of 13 cases where it lowers a measured adhesion, and in 6 of 11 where it raises one (3 of 11 before we found values on oxides' faces unsound, and stopped counting them). With the guest kept on the wire's face those were 9 of 13 and 9 of 11. Most of the measurements are loose, and a bare face can be far more reactive than a real one."], "members": [{"member": "Si in place of Ti", "note": "The clean interface is only metastable. In r²SCAN, PBEsol and RPBE, on the faces, the cell without the guest is magnetic, and the guest can change its moments. The clean TiSi2 parts more easily within itself, so this isn't where the joint would break, and its own atoms may also gain by staying on the other face. So its faces are metastable, and the value of a guest that disturbs them is unsure by up to about 0.4 eV. "}, {"member": "S in place of Ti", "note": "The clean interface is only metastable. In r²SCAN, PBEsol and RPBE, on the faces, the cell without the guest is magnetic, and the guest can change its moments. The clean TiSi2 parts more easily within itself, so this isn't where the joint would break, and its own atoms may also gain by staying on the other face. So its faces are metastable, and the value of a guest that disturbs them is unsure by up to about 0.4 eV.", "r²SCAN": -1.41, "PBEsol": -1.22, "RPBE": -1.36}, {"member": "Cl in place of Ti", "note": "The clean interface is only metastable. A form on the faces that relaxed about 0.6 eV lower isn't counted, since in it the guest and another defect lie apart. A form that counts on the faces moves three or more of the host's atoms by over 0.6 Å in this narrow cell, so its energy may depend on the coverage. In r²SCAN, PBEsol and RPBE, on the faces, the cell without the guest is magnetic, and the guest can change its moments. The clean TiSi2 parts more easily within itself, so this isn't where the joint would break, and its own atoms may also gain by staying on the other face. So its faces are metastable, and the value of a guest that disturbs them is unsure by up to about 0.4 eV.", "r²SCAN": -2.27, "PBEsol": -1.96, "RPBE": -2.26}]}]}